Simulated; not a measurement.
{"formula": "Ag2ZnSiS4", "space_group": "Pc", "property": "lattice thermal conductivity", "of": {"temperature_K": 600}, "method": {"name": "the phonons' Boltzmann equation with three-phonon, four-phonon and isotope scattering, and wave-like tunnelling between branches, on forces from r²SCAN", "program": "The DFT code, phono3py 4.13 and FourPhonon 1.3, with our own scripts for the force constants", "known_error": "In our tests near 300 K, some in PBEsol, crystals that were too anharmonic for this method or had imaginary modes came out at 0.3 to 4 times the measured value."}, "notes": ["The crystal is taken as perfectly ordered, and any mixing of its elements on one kind of site, as in a solid solution, would usually lower the conductivity, and greatly if their masses differ widely.", "An element's sites are numbered in the order in which the structure lists them.", "Wavevectors q are in the reciprocal axes of the conventional cell.", "The remaining notes are on the crystal's structure and ground state.", "r²SCAN puts Cu's and Ag's filled d levels too high, so such a compound's gap is typically 0.6 to 1.1 eV too narrow, and can close."], "caution": "Some of these results are doubtful; see the notes after them.", "structure": {"cell": {"a": 6.427, "b": 6.553, "c": 10.163, "beta": 128.8}, "sites": [["Ag", "2a", 0, 0.1536, 0], ["Ag", "2a", 0.234, 0.3205, 0.7475], ["Zn", "2a", 0.7418, 0.3142, 0.242], ["Si", "2a", 0.4979, 0.184, 0.4951], ["S", "2a", 0.1529, 0.1994, 0.4816], ["S", "2a", 0.4096, 0.3156, 0.2733], ["S", "2a", 0.6124, 0.1265, 0.0075], ["S", "2a", 0.8166, 0.3406, 0.7188]], "relaxed_in": "r²SCAN", "starting_structure": "a calculated one from the Materials Project"}, "values": {"conductivity_W_per_m_K": null}, "ground_state": {"method": "r²SCAN", "program": "dft", "energy_above_hull_meV_per_atom": 0, "magnetic_order": "none"}, "notes_on_the_results": {"notes": ["The conductivity isn't settled, since at 600 K the calculated widths of its phonons are on average 10.1% of their frequencies, and we trust this perturbation theory only up to 8%. Without four-phonon scattering, whose calculated rates are unsure once they are so high, the mean width would be 6.4%. The fitted force constants give no imaginary phonon.", "The solution itself came to 0.41 W/(m K), as a mean over directions. That and the figures below may be far off, and count as no values. In our tests, crystals that were too anharmonic mostly came out at 0.4 to 0.9 times their measured conductivities, but CuI at 4 times. The force constants were fitted to the forces in 142 randomly displaced supercells, with Born charges found by perturbation theory with r²SCAN.", "By direction, the solution came to 0.43 W/(m K) along a, 0.39 along b and 0.41 along c, and its principal values are 0.39, 0.40 and 0.43. The lowest lies along b.", "The heat capacity is 1.92 MJ/(m³ K). In displacements as large as classical thermal motion's, the cubic forces are 29% of the harmonic ones. The strongest bonds set that figure, which says little of a loosely held atom. Over all the modes, most of which carry little heat, the phonons' widths are on average 10.1% of their frequencies, and would be 6.4% without four-phonon scattering. Four-phonon collisions make 36% of the scattering of those that carry the heat.", "Half of the heat is carried by phonons below 24 cm⁻¹, and nine tenths below 117, in a spectrum that reaches 534 and whose widest gap runs from 399 to 483. Half is carried by free paths of over 7.8 nm, in modes that hold 0.25% of the heat capacity. Half is carried by phonons that are faster than 1.8 km/s, and half by those that live longer than 4.9 ps. These medians follow whichever modes still carry the heat, so more scattering can raise them.", "By frequency, in steps of 50 cm⁻¹ from zero, the shares of the heat are 78, 7, 6, 2, 1, 1 and 1%, with 4% above 350. By branch, counted from the lowest at each wavevector, the first 6 carry 26, 36, 8, 2, 4 and 2%, and the other 42 together 22%.", "These are the 8 modes with the largest shares of the heat on this mesh of 405 wavevectors, each with its number of equivalent wavevectors, its frequency, speed and lifetime, and their joint share: branch 2 at q = (0, 1/9, 0), ×2, 12 cm⁻¹, 2.0 km/s, 33 ps, 6.2%; branch 2 at q = (1/9, 0, −1/5), ×2, 16 cm⁻¹, 2.2 km/s, 17 ps, 4.9%; branch 2 at q = (1/9, 0, 0), ×2, 18 cm⁻¹, 2.3 km/s, 12 ps, 4.2%; branch 2 at q = (0, 0, 1/5), ×2, 18 cm⁻¹, 2.0 km/s, 16 ps, 4.0%; branch 3 at q = (0, 1/9, 0), ×2, 24 cm⁻¹, 3.8 km/s, 6.1 ps, 4.0%; branch 1 at q = (1/9, 0, −1/5), ×2, 13 cm⁻¹, 1.8 km/s, 17 ps, 3.4%; branch 2 at q = (0, 1/9, 1/5), ×4, 21 cm⁻¹, 1.9 km/s, 9.2 ps, 3.3%; branch 1 at q = (1/9, 1/9, 0), ×4, 18 cm⁻¹, 1.8 km/s, 9.6 ps, 3.1%. The modes nearest Γ also stand for the longer waves that the mesh misses, so their shares, and those of the lowest frequencies, depend on the mesh. The four-phonon rates are sampled at random, so the lifetime and share of a mode that is scattered mostly that way can be far off.", "It would be 35% higher without four-phonon scattering, the same with one isotope of each element, and the same by relaxation times, which treat every collision as resisting the flow. Tunnelling between modes gives 52% of it, or 0.21 W/(m K), which is left out of the shares of the heat above. Our own correction for the longest sound waves, which phono3py's mesh samples poorly, gives 10% of the conductivity. In grains of 100 nm, whose walls scatter every phonon, it is 0.38 W/(m K), or 93% as much. Of the heat in those grains, tunnelling aside, half is carried below 26 cm⁻¹ and nine tenths below 123, and the lowest three branches carry 65%. With the bulk crystal's tunnelling, the conductivity within such a grain is 0.40 W/(m K) along a, 0.36 along b and 0.38 along c. Tunnelling isn't calculated again for the mean values without four-phonon scattering, with one isotope of each element and in grains, but is held at 0.21 W/(m K).", "By the fitted force constants, the lowest optical mode at Γ is 34 cm⁻¹, with 85% of its kinetic energy on Ag (75% on Ag1) and 12% on S; and the lowest mode of the waves that double the cell, at q = (0, 0, 1/2), is 31 cm⁻¹, with 74% of its kinetic energy on Ag (43% on Ag1 and 31% on Ag2) and 16% on S. Under 40 cm⁻¹ the fit can be off by tens of cm⁻¹, and can hide a weak instability.", "At 600 K its phonons are strongly damped. Heat then also shifts their frequencies, which is left out, and can change the value by a third or more.", "A separate calculation of its harmonic spectrum, by frozen waves, found no imaginary mode at its own wavevectors."]}, "run_times": {"this_property": ["Drawing of randomly displaced supercells: 3 s on 4 vCPUs (AMD EPYC).", "r²SCAN single point, 146 runs: from 8 s (64 atoms, 4 k-points) to 38 s (80 atoms, 12 k-points) on 16 vCPUs (AMD EPYC), summing to 37 min.", "r²SCAN DFPT permittivity and Born charges with their ground state (16 atoms, 48 k-points, further k-points of its own for the field's response): 57 s on 16 vCPUs (AMD EPYC).", "phono3py and FourPhonon, phonon Boltzmann transport with three-phonon scattering and randomly sampled four-phonon processes, after a fit of force constants to given forces (16 atoms, 405 three-phonon q-points): 5.4 min on 16 vCPUs (AMD EPYC).", "Together these used 12 vCPU-hours."]}}